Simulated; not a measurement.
{"formula": "Sr3Pd2Ga", "space_group": "Pnma", "property": "orbital make-up of the electronic states", "method": {"name": "r²SCAN, with Löwdin's projections of the states", "program": "our DFT code", "known_error": "In our tests on 61 crystals, our DFT code and VASP agreed within 0.05 eV on a centre and 1 point on a share nine times in ten, but another choice of orbitals often changes a share by 10 to 60% of itself, and typically moves a centre by 0.1 eV, or by 0.3 for an early metal's d and 0.7 for a metal's p."}, "notes": ["Our DFT code projects the states on free atoms' orbitals, made orthogonal by Löwdin's method, and our own script averages over energy, so counts and shares are approximate.", "A shell's centre is the mean energy of the middle 80% of its filled states, over all its element's atoms, and its marks are the means around their 10% and 90% points. Its count includes its share of the bonds, so a formally empty shell has one too.", "Energies are from the Fermi level, and states are counted down to −12 eV, or −17 for Ga 4s and Ga 4p. A shell may have gaps between its marks, so its centre is a mean and needn't be a level. Weight in a distant band can pull a mark far out, and the centre too.", "Densities of states are of both spins, and are converged to about 5%, except beside narrow peaks and in dips. Those at the Fermi level are averaged over about 0.1 eV, so beside a steep edge they take in its tail.", "The rest of the states lies in shells that aren't named, such as most elements' outer s, or in no orbital, as between the atoms. Most metals' empty p shells aren't projected on, so their neighbours' counts and shares take in part of that weight.", "The empty d shell of Sr is projected on for the shares, and not for the counts.", "The d shell of Sr is wide enough to take in part of the neighbours' states, so its weight at the Fermi level can be too high."], "structure": {"cell": {"a": 12.344, "b": 4.396, "c": 13.027}, "sites": [["Sr", "4c", 0.0657, 0.25, 0.1161], ["Sr", "4c", 0.1926, 0.25, 0.8038], ["Sr", "4c", 0.3771, 0.25, 0.0517], ["Pd", "4c", 0.2973, 0.25, 0.4723], ["Pd", "4c", 0.4599, 0.25, 0.8167], ["Ga", "4c", 0.1263, 0.25, 0.3587]], "relaxed_in": "r²SCAN", "starting_structure": "a calculated one from the Alexandria database"}, "values": {"filled_shells": {"Pd 4d": {"electrons_per_atom": 9.6, "centre_eV": -2.9, "lower_mark_eV": -3.5, "upper_mark_eV": -2.4}, "Ga 4s": {"electrons_per_atom": 1.6, "centre_eV": -6.22, "lower_mark_eV": -7.3, "upper_mark_eV": -1.2}, "Ga 4p": {"electrons_per_atom": 2.6, "centre_eV": -2.2, "lower_mark_eV": -3.8, "upper_mark_eV": -0.3}}, "states_at_the_fermi_level_per_eV_per_atom": 0.63, "mean_states_per_eV_per_atom_in_ranges_from_the_fermi_level": {"−1.5 to 0 eV": 0.41, "−0.3 to 0 eV": 0.47, "0 to 0.3 eV": 0.57, "0 to 1.5 eV": 0.78}, "shares_at_the_fermi_level_percent": {"Sr 4d": 43, "Ga 4p": 27, "Pd 4d": 8, "Ga 4s": 1, "the rest": 21}, "states_at_the_fermi_level_per_eV_per_atom_of_its_element": {"Sr 4d": 0.54, "Pd 4d": 0.15, "Ga 4s": 0.05, "Ga 4p": 1.02}}, "ground_state": {"method": "r²SCAN", "program": "our DFT code", "energy_above_hull_meV_per_atom": 32, "magnetic_order": "none"}, "notes_on_the_results": {"notes": ["Within 1.5 eV of the Fermi level the density of states, per eV and atom and averaged over about 0.1 eV, is highest (1.07) at +1.15 eV. Within 1.5 eV of the Fermi level it is lowest (0.12) at −1.10 eV."]}, "run_times": {"this_property": ["Our DFT code, r²SCAN single point with density of states, 2 runs (24 atoms, 72 k-points, 450-point k-mesh for the density of states): 64 s to 3.0 min each on 16 vCPUs.", "Of these, the runs added for the analysis of the shells (methods run: r²SCAN) used 48 vCPU-minutes.", "Of these, the runs added for the analysis of the Fermi level (methods run: r²SCAN) used 17 vCPU-minutes.", "A calculation may also rest on runs that weren't added for it."]}}